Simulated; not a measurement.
{"formula": "K4NpO5", "space_group": "P-1", "property": "refractive index and optical absorption", "method": {"name": "r²SCAN by independent particles, moved to HSE06's gap, without excitons, local fields, phonons or spin–orbit coupling", "program": "dft", "known_error": "We have no test on magnets, and in our tests on 54 other crystals with direct gaps over 1.2 eV, it missed the refractive index measured below the gap by 3% on average."}, "notes": ["Spin–orbit coupling, which is left out, splits a partly filled f shell, and may change the gap and this spectrum markedly.", "The onsets share the error of HSE06's gap. We have no test on such magnets, and in our tests on four magnetic dioxides of actinides HSE06 missed the measured gap by 0.3 eV on average.", "Coordinates of k are in the reciprocal axes of the conventional cell.", "The remaining notes are on the crystal's structure and ground state.", "A partly filled 5f shell has several states in r²SCAN, and a calculation can end in one that is up to 0.1 eV per atom above the lowest, with another gap and another ranking of the magnetic orders.", "The ground state's moments on neptunium are the spins alone, without the orbital moments that spin–orbit coupling brings. The real moments on neptunium, and their order, may be quite different, or they may vanish.", "r²SCAN puts the filled 5f levels of neptunium too high and the empty ones too low, so the real gap may be much wider than r²SCAN's, as it was by 1.5 to 2 eV in our tests of three dioxides.", "With spin–orbit coupling a gap in r²SCAN is usually too narrow, so it needn't be nearer the real one than the gap without.", "r²SCAN can choose the wrong magnetic order, or give one to a crystal that really has none."], "caution": "Some of these results are doubtful; see the notes after them.", "values": {"refractive_index_at_long_wavelengths": 1.77, "electronic_permittivity": 3.13, "refractive_index_at_589_nm": 1.8, "refractive_index_at_589_nm_by_polarisation": {"at 34° from a": 1.76, "at 29° from c": 1.82, "at 43° from b": 1.82}, "birefringence_at_long_wavelengths": 0.058, "birefringence_at_589_nm": 0.058, "abbe_number": 32, "onset_of_direct_absorption_at_1_per_μm_eV": 4.69, "onset_above_band_gap_eV": 0.7, "onset_of_direct_absorption_at_10_per_μm_eV": 4.97, "direct_absorption_at_589_nm_per_μm": 0, "efficiency_of_an_ideal_solar_cell_0.5_μm_thick_by_direct_absorption_percent": 0.0}, "structure": {"cell": {"a": 6.421, "b": 6.459, "c": 9.672, "alpha": 108.92, "beta": 101.43, "gamma": 102.31}, "sites": [["K", "1a", 0, 0, 0], ["K", "1f", 0.5, 0, 0.5], ["K", "2i", -0.0023, 0.6106, 0.1998], ["K", "2i", 0.0193, 0.8021, 0.5964], ["K", "2i", 0.4995, 0.8013, 0.097], ["Np", "2i", 0.4942, 0.4054, 0.3049], ["O", "2i", 0.2903, 0.4071, 0.1111], ["O", "2i", 0.2941, 0.0954, 0.2658], ["O", "2i", 0.3031, 0.2862, 0.657], ["O", "2i", 0.305, 0.7441, 0.8075], ["O", "2i", 0.3167, 0.5695, 0.4636]], "relaxed_in": "r²SCAN", "starting_structure": "a guess, made by putting other elements into another crystal's structure, and relaxing or resizing it with learned potentials"}, "ground_state": {"method": "r²SCAN", "program": "dft", "energy_above_hull_meV_per_atom": 0, "magnetic_order": "antiferromagnetic"}, "notes_on_the_results": {"notes": ["Every transition is moved up by 2.02 eV, which makes the least direct gap 4.00 eV, as in HSE06. That is also its band gap, to within 0.02 eV.", "The transition across r²SCAN's least direct gap, at the zone-boundary point k = (0.5, 0, −0.5), is forbidden or nearly so: its Kane energy 2|p|²/m is under 0.01 eV. No transition at that point up to 3.0 eV higher has a mean Kane energy of 1 eV.", "Direct absorption that is under 1 per μm, but can still matter in a thick piece, begins at the least direct gap of 4.00 eV.", "Some polarisation reaches 1 per μm at 4.41 eV, but from 4.45 to 4.66 eV none does, and only at 5.01 eV do they all. The first polarisation lies at 33° from a and the last at 37° from b, 83° apart. In between, the strongest absorption falls back to 0.00 per μm, at 4.60 eV.", "Up to 11 eV, the mean ε₂, smoothed by 0.1 eV, has 5 peaks, of which the lowest in energy and the most prominent are 2.2 at 5.3 eV, 2.3 at 6.8 eV, 3.5 at 8.3 eV and 3.5 at 8.9 eV.", "The shift exceeds the gap that it corrects, so the strength of the absorption near the edge is uncertain. Where that absorption is strong, the index is uncertain too, even at long wavelengths. In a magnet one shift for all transitions is crude, and those within an ion's own shell, which colour many such crystals, are missing. With Np, spin–orbit coupling could lower the edge by anything from almost nothing to about 1.2 eV, and no value from this spectrum is corrected for that. If p, d or f levels of Np form a band edge, spin–orbit coupling mixes them, which can brighten a weak or forbidden transition, though not one that parity forbids, and can shrink the spread between polarisations. r²SCAN misplaces the f levels of Np, so the transitions from or to them are unreliable.", "A weaker band lies below the main absorption, and the onset at 1 per μm may be either's.", "The remaining notes are on the crystal's structure and ground state.", "Learned potentials relaxed some other structures of this formula and put them higher, and DFT didn't calculate them, so one may still be lower."]}, "run_times": {"this_property": ["HSE06 single point with band energies, 2 runs (20 atoms, 24 k-points, bands at 4 k-points, spin-polarised): 7.4 to 12 min each on 16 vCPUs (Intel Xeon).", "PBEsol+U single point, 2 runs (20 atoms, 12 k-points, spin-polarised): 43 to 44 s each on 4 vCPUs (Intel Xeon).", "PBEsol+U search for the lowest filling of the orbitals (20 atoms, 12 k-points, spin-polarised, light settings): 34 s on 4 vCPUs (Intel Xeon).", "r²SCAN single point with independent-particle optics, 2 runs (20 atoms, 120 k-points, spin-polarised): 3.9 min (1 k-point for the optics, 55 empty bands) and 49 min (95 empty bands, k·p interpolation between the k-points) on 16 vCPUs (Intel Xeon).", "Together these used 19 vCPU-hours."]}}